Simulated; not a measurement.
{"formula": "Hf5Co4Pt", "space_group": "P4/mmm", "property": "altermagnetism and spin splitting", "method": {"name": "r²SCAN", "program": "dft", "known_error": "Its classing of a given order agreed with a second analysis for all 137 antiferromagnets in our tests, so it is as sure as the calculated order and structure."}, "notes": ["The values leave out spin–orbit coupling.", "The remaining notes are on the crystal's structure and ground state.", "r²SCAN puts the magnetic metals Cr, Fe and Co too low in energy beside many of their compounds, so one that has been made can seem unstable, most of all where that element is among its competing phases.", "r²SCAN can give a metal moments that are too large, or that the real one lacks, and can choose the wrong order."], "structure": {"cell": {"a": 3.198, "c": 16.056}, "sites": [["Hf", "1a", 0, 0, 0], ["Hf", "2g", 0, 0, 0.1958], ["Hf", "2g", 0, 0, 0.3923], ["Co", "2h", 0.5, 0.5, 0.0979], ["Co", "2h", 0.5, 0.5, 0.2945], ["Pt", "1d", 0.5, 0.5, 0.5]], "relaxed_in": "r²SCAN", "starting_structure": "a guess, made by putting other elements into a known structure and scaling its cell"}, "values": {"is_altermagnet": false, "largest_spin_moment_within_a_sphere_μB": 1.55}, "ground_state": {"method": "r²SCAN", "program": "dft", "energy_above_hull_meV_per_atom": 46, "magnetic_order": "antiferromagnetic"}, "notes_on_the_results": {"notes": ["In the calculated order, spins are parallel out to 6.40 Å, and opposed in all of the Co2–Co2 pairs at 6.60 Å and in none of the Co1–Co2 pairs at 7.07 Å. An element's sites are numbered as they come in the structure. The real crystal's pattern can be another.", "It isn't an altermagnet, since a translation takes one spin's atoms to the other's, which makes the two spins' bands the same at every k-point. None of the orders that were searched is one."]}}